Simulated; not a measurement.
{"formula": "Mn6Si5", "space_group": "Ibam", "property": "electric field gradients and quadrupole couplings", "method": {"name": "r²SCAN", "program": "dft", "known_error": "In our tests on 74 crystals, none a known magnet or with a U, 83 quadrupole couplings lay typically 10% from the measured ones, but small ones can be far off, and in four salts with nearly degenerate d orbitals Fe's Mössbauer splittings were mostly 1.6 to 3 times too large."}, "notes": ["The gradients are for atoms at rest. Vzz is the tensor's principal value of largest size. A coupling is the size of eQVzz/h, for the isotope's tabulated quadrupole moment Q (Stone, IAEA, INDC(NDS)-0833, 2021). A site's number counts its element's sites in the structure's order.", "The gradients are those of the magnetic state, whose order, uneven filling of the orbitals or slight distortion can give a site a gradient or an asymmetry that the structure's symmetry forbids. Where it makes a site's atoms differ, the largest is given. An NQR line leaves out the hyperfine field of that order, which would split it.", "The remaining notes are on the crystal's structure and ground state.", "r²SCAN can give a metal moments that are too large, or that the real one lacks, and can choose the wrong order.", "r²SCAN's large moments on Mn made several metals' volumes over 5% too large in our tests."], "caution": "Some of these results are doubtful; see the notes after them.", "structure": {"cell": {"a": 7.22, "b": 15.606, "c": 4.812}, "sites": [["Mn", "8g", 0, 0.3104, 0.25], ["Mn", "8j", 0.1061, 0.1446, 0], ["Mn", "8j", 0.2469, 0.4333, 0], ["Si", "4a", 0, 0, 0.25], ["Si", "8j", 0.0924, 0.5655, 0], ["Si", "8j", 0.2061, 0.7844, 0]], "relaxed_in": "r²SCAN", "starting_structure": "a guess, made by putting other elements into another crystal's structure, and relaxing or resizing it with learned potentials"}, "values": {"sites": {"Mn1": {"Vzz_1e21_V_per_m2": -7.19, "asymmetry": 0.32, "Vzz_axis": "along c (towards a neighbouring Mn)", "isotope": "55Mn", "quadrupole_coupling_size_MHz": 57.4, "highest_NQR_line_MHz": 16.9}, "Mn2": {"Vzz_1e21_V_per_m2": 1.78, "asymmetry": 0.47, "Vzz_axis": "at 69° to its shortest bond (to Si)", "isotope": "55Mn", "quadrupole_coupling_size_MHz": 14.2, "highest_NQR_line_MHz": 4.1}, "Mn3": {"Vzz_1e21_V_per_m2": -3.41, "asymmetry": 0.57, "Vzz_axis": "at 39° to its shortest bond (to Si)", "isotope": "55Mn", "quadrupole_coupling_size_MHz": 27.2, "highest_NQR_line_MHz": 7.72}, "Si1": {"Vzz_1e21_V_per_m2": -2.13, "asymmetry": 0.17}, "Si2": {"Vzz_1e21_V_per_m2": -4.02, "asymmetry": 0.68}, "Si3": {"Vzz_1e21_V_per_m2": -4.22, "asymmetry": 0.77}}}, "ground_state": {"method": "r²SCAN", "program": "dft", "energy_above_hull_meV_per_atom": 8, "magnetic_order": "ferromagnetic"}, "notes_on_the_results": {"notes": ["By Löwdin's projections, Mn1's d orbitals hold 6.02 electrons, and dxy + dx²−y² − (dxz + dyz)/2 − dz² is −0.10, with z along the axis of Vzz; Mn2's d orbitals hold 5.78 electrons, and dxy + dx²−y² − (dxz + dyz)/2 − dz² is +0.06, with z along the axis of Vzz; Mn3's d orbitals hold 6.03 electrons, and dxy + dx²−y² − (dxz + dyz)/2 − dz² is −0.08, with z along the axis of Vzz. These counts move charge from anions to cations, so they compare only between sites with like neighbours, and to about 0.03 electron. A positive imbalance makes Vzz more positive, but uneven p orbitals, which aren't counted, often outweigh it.", "At Si1, Si2 and Si3, a coarser mesh of k-points may change the gradient by up to a quarter, or by 0.04 × 10²¹ V/m² where it is small."]}, "run_times": {"this_property": ["r²SCAN single point with electric field gradients, 2 runs (22 atoms, spin-polarised): 44 s (320 k-points) and 2.0 min (800 k-points) on 16 vCPUs (AMD EPYC).", "r²SCAN single point (22 atoms, 320 k-points, spin-polarised): 74 s on 16 vCPUs (AMD EPYC).", "Together these used 63 vCPU-minutes."]}}